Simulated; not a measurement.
{"formula": "LaIrZn11", "space_group": "C2/m", "property": "electric field gradients and quadrupole couplings", "method": {"name": "r²SCAN", "program": "dft", "known_error": "These runs use's own PAW data, which differ from the ground state's."}, "notes": ["The gradients are for atoms at rest. Vzz is the tensor's principal value of largest size. A coupling is the size of eQVzz/h, for the isotope's tabulated quadrupole moment Q (Stone, IAEA, INDC(NDS)-0833, 2021). A site's number counts its element's sites in the structure's order.", "Spin–orbit coupling is left out, which can move the gradients at and beside Ir. In our tests it moved some heavy elements' by next to nothing, and Bi's in Bi₂Se₃ by over half.", "At La, Zn1, Zn2, Zn3 and Zn4, a coarser mesh of k-points may change the gradient by up to a quarter, or by 0.04 × 10²¹ V/m² where it is small."], "caution": "Some of these results are doubtful; see the notes after them.", "structure": {"cell": {"a": 5.073, "b": 12.752, "c": 6.811, "beta": 111.5}, "sites": [["La", "2a", 0, 0, 0], ["Ir", "2c", 0, 0, 0.5], ["Zn", "2d", 0, 0.5, 0.5], ["Zn", "4e", 0.25, 0.25, 0], ["Zn", "8j", 0.1154, 0.3854, 0.2269], ["Zn", "8j", 0.1597, 0.1765, 0.3591]], "relaxed_in": "r²SCAN", "starting_structure": "a calculated one from the Alexandria database"}, "values": {"sites": {"La": {"Vzz_1e21_V_per_m2": -10.9, "asymmetry": 0.76, "isotope": "139La", "quadrupole_coupling_size_MHz": 54.2, "highest_NQR_line_MHz": 10.9}, "Ir": {"Vzz_1e21_V_per_m2": -3.77, "asymmetry": 0.2, "Vzz_axis": "at 51° to its shortest bond (to Zn)", "isotope": "191Ir", "quadrupole_coupling_size_MHz": 74.3, "highest_NQR_line_MHz": 37.4}, "Zn1": {"Vzz_1e21_V_per_m2": -9.16, "asymmetry": 0.41, "isotope": "67Zn", "quadrupole_coupling_size_MHz": 27.0, "highest_NQR_line_MHz": 7.86}, "Zn2": {"Vzz_1e21_V_per_m2": -1.67, "asymmetry": 0.5, "isotope": "67Zn", "quadrupole_coupling_size_MHz": 4.92, "highest_NQR_line_MHz": 1.41}, "Zn3": {"Vzz_1e21_V_per_m2": -5.05, "asymmetry": 0.47, "isotope": "67Zn", "quadrupole_coupling_size_MHz": 14.9, "highest_NQR_line_MHz": 4.3}, "Zn4": {"Vzz_1e21_V_per_m2": 4.52, "asymmetry": 0.92, "isotope": "67Zn", "quadrupole_coupling_size_MHz": 13.3, "highest_NQR_line_MHz": 3.57}}}, "ground_state": {"method": "r²SCAN", "program": "dft", "energy_above_hull_meV_per_atom": 32, "magnetic_order": "none"}, "notes_on_the_results": {"notes": ["At Ir, a coarser mesh of k-points changes the gradient by 9%.", "By Löwdin's projections in the DFT code, Ir's d orbitals hold 8.55 electrons, and dxy + dx²−y² − (dxz + dyz)/2 − dz² is +0.01, with z along the axis of Vzz. These counts move charge from anions to cations, so they compare only between sites with like neighbours, and to about 0.03 electron. A positive imbalance makes Vzz more positive, but uneven p orbitals, which aren't counted, often outweigh it.", "The gradient at Ir is less sure than the known error says.", "Where the asymmetry is near 1, Vzz's sign and axis say little."]}, "run_times": {"this_property": ["r²SCAN single point with electric field gradients (13 atoms, 900 k-points): 2.1 min on 4 vCPUs (Intel Xeon).", "r²SCAN single point with electric field gradients on a coarser k-mesh as a check (13 atoms, 450 k-points): 99 s on 4 vCPUs (Intel Xeon).", "r²SCAN single point (13 atoms, 450 k-points): 30 s on 16 vCPUs (AMD EPYC).", "Together these used 23 vCPU-minutes."]}}